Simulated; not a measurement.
{"property": "XPS core-level shifts at a defect", "host": "zinc-blende ZnS", "formula": "ZnS", "space_group": "F-43m", "defect": "a vacancy of S next to an interstitial H", "symbol": "v_S–H_i(-1)", "charge": -1, "series": ["Core-level shifts of the host's atoms around an interstitial guest next to a vacancy of S in zinc-blende ZnS"], "method": "Every value is calculated by DFT, and not measured, in the plane-wave PAW program VASP 6.6.1. The cell has 216 sites, on a lattice from r²SCAN in our DFT code, with one mean-value k-point, a cutoff of 320 eV, a finer grid for the density than usual and the PAW files H, S_GW and Zn. The start is the lowest state of this charge in an earlier search of many sites, shapes and spins, in r²SCAN and HSE06. Its relaxation is in the meta-GGA r²SCAN, as a closed shell. That state's bonds, charges and core levels are used to choose at most three atoms, within 5.5 Å of the defect. On that structure, r²SCAN, the screened hybrid HSE06 and the GGA PBEsol give each one's binding energy as the difference of two total energies (ΔSCF), without and with a whole core hole. Its electron leaves the cell, the valence electrons relax, and the atoms and the other core electrons are held. The hole has no spin, and there is no spin–orbit coupling. Such an energy holds a constant of the PAW file, so only its shift is given, from a reference in the same supercell. Our own code aligns each cell with the perfect one by its far atoms' core levels, and takes out the potential of a charged defect's images, as Kumagai and Oba's point charges (Phys. Rev. B 89, 195205) in the crystal's calculated static permittivity. Bader charges are from critic2, with the smooth valence density summed in the whole density's basins, so they can differ from all-electron ones. The warm-ups start from neutral atoms' density, which in a charged cell draws a harmless warning from VASP's mixer (BRMIX).", "definitions": "A positive shift is to a higher binding energy. It's that between two peaks of one sample, with one Fermi level, in the limit of few defects. A defect that moves the Fermi level also moves all the peaks together, which isn't counted. A charged defect's own potential is counted, with no screening by free carriers or by a nearby defect of the other sign. The initial-state part is from the Kohn–Sham core level in the ground state, and the screening part is the rest, which is negative where the electrons screen the hole better than at the reference. The final state is the one that an SCF with a closed shell reached, and there are no satellites, widths or intensities. Few atoms lie beside a dilute defect, so a shift doesn't show that its peak could be seen. A small v is a vacancy.", "lab_check": "This method missed its lab check, whose mark was a mean miss of 25%. On 36 shifts of a host's atom with one or two known bonds changed, r²SCAN's mean miss was 0.63 eV, or 56% of the measured shifts' mean size (59% in HSE06 and 52% in PBEsol). Of the 34 that were measured at 0.3 eV or more, it gave 33 the right sign and 1 almost no shift, but it gave the smaller shift of Si–H in silicon the wrong sign. All are lines of O, C, Si, Ge or As, so no metal's line was checked, and none was measured at a lone defect in a bulk crystal. They are of the same bond at a surface, at an interface or in a film, where its strain, screening and charge differ. Our shift was too large in 13 of the 14 where our defect was charged (mostly O–H), and too small in 15 of the 22 where it was neutral. On 6 shifts between two forms of a guest, mostly in heavily doped or implanted samples, r²SCAN's mean miss was 2.55 eV (89%), with every sign right. Most of that miss is from two shifts in SiO₂ between forms of opposite charge, which it made about 2.5 times too large.", "known_error": "In our tests in r²SCAN, a cell about twice as large moved 35 shifts at 16 charged defects by a mean 0.02 eV (1.5% of their mean size) and at most 0.08, and 12 shifts at 6 neutral ones by a mean 0.04 eV (6%) and at most 0.15, at a deep defect in silicon. A cutoff of 600 eV with harder PAW files for the light elements moved 20 shifts by a mean 0.01 eV (0.7%). Like atoms' core levels in the perfect cells differ by up to 0.04 eV, and mostly by under 0.01, so a shift of under 0.1 eV means little. Searching 61 defects again, with three times the random moves, found a lower state at 7 of their 183 stable charges (4%).", "notes": ["Any electrons in the empty site are counted in its neighbours' Bader charges, and can be shared out unevenly among like atoms, so only their sum is reliable.", "H has no core level.", "In our tests on a few gas molecules, the frozen core of this PAW file for S made S 2p shifts about 6% larger than all-electron ΔSCF's in PySCF."], "lines": [{"line": "Zn 2p", "atom": "Zn4", "which": "the Zn whose bonds the defect changes most, or one of several such, which is on or near a site of its own, 1.9 Å from the nearest part of the defect", "neighbours_in_r²SCAN": "3 S at 2.43 to 2.69 Å and 1 Zn at 2.44 Å", "Bader_charge_in_r²SCAN_e": 0.52, "against": "the line of Zn in the perfect crystal", "shift_eV": {"r²SCAN": -0.99, "HSE06": -1.01, "PBEsol": -0.96}, "agreement_between_methods": "The three methods agree on the sign. They span 0.05 eV, or 5% of their mean size.", "parts_in_r²SCAN_eV": {"initial_state": -0.85, "screening": -0.14}, "alignment_and_images_included_in_r²SCAN_eV": -0.31, "reference_sites_in_r²SCAN": [{"neighbours": "4 S at 2.33 Å", "Bader_charge_e": 0.94}]}, {"line": "S 2p", "atom": "S13", "which": "the S whose bonds the defect changes most, or one of several such, which is on or near a site of its own, 3.6 Å from the nearest part of the defect", "neighbours_in_r²SCAN": "4 Zn at 2.31 to 2.69 Å", "Bader_charge_in_r²SCAN_e": -0.94, "against": "the line of S in the perfect crystal", "shift_eV": {"r²SCAN": -0.59, "HSE06": -0.59, "PBEsol": -0.56}, "agreement_between_methods": "The three methods agree on the sign. They span 0.03 eV, or 5% of their mean size.", "parts_in_r²SCAN_eV": {"initial_state": -0.5, "screening": -0.09}, "alignment_and_images_included_in_r²SCAN_eV": -0.31, "reference_sites_in_r²SCAN": [{"neighbours": "4 Zn at 2.33 Å", "Bader_charge_e": -0.94}]}], "structure_in_r²SCAN": {"shape": "One H lies between the sites, with 2 Zn at 1.69 to 1.70 Å. A 4-fold site of S is empty, 1.30 Å from the H. Of the host's other atoms, these have drawn together: Zn–Zn from 3.81 to 2.44 Å.", "largest_force_eV_per_Å": 0.02, "triplet_above_the_closed_shell_at_this_structure_and_k_point_eV": 2.12, "nearest_and_most_shifted_atoms": {"columns": "atom, x, y and z (Å from the defect's middle), Bader charge (e), and initial-state shift (eV; S 2p and Zn 2p) from its own site in the perfect crystal, or for one of the defect's own atoms from its reference", "rows": ["H1 0.003 0.004 -0.650 -0.43 –", "Zn2 1.189 1.188 -0.865 +0.92 -0.30", "Zn3 -1.186 -1.187 -0.853 +0.92 -0.30", "Zn4 0.855 -0.870 2.056 +0.52 -0.85", "Zn5 -0.873 0.858 2.055 +0.52 -0.85", "S6 -0.030 2.730 -2.109 -0.94 -0.37", "S7 2.731 -0.032 -2.108 -0.94 -0.37", "S8 -2.731 0.025 -2.104 -0.94 -0.37", "S9 0.026 -2.732 -2.103 -0.94 -0.37", "Zn10 -1.371 1.365 -3.431 +0.94 -0.30", "Zn11 1.366 -1.372 -3.432 +0.94 -0.30", "S12 -2.519 2.512 0.733 -0.94 -0.49", "S13 2.514 -2.520 0.733 -0.94 -0.50", "S14 -2.559 -2.560 0.593 -0.94 -0.25", "S15 2.554 2.553 0.592 -0.94 -0.24", "S16 2.691 0.000 3.395 -0.94 -0.60", "S17 0.001 2.690 3.396 -0.94 -0.60", "S18 -0.008 -2.702 3.399 -0.94 -0.61", "S19 -2.701 -0.009 3.399 -0.94 -0.61"]}, "primitive_cell_Å": ["2.6951 -2.6951 0.0000", "-2.6951 0.0000 -2.6951", "2.6951 2.6951 0.0000"], "supercell_matrix": [[-3, 0, 3], [-3, 0, -3], [-3, -6, -3]], "nearest_image_Å": 16.2}, "run_times": ["r²SCAN relaxation in VASP, with core levels and a triplet's single point (216 atoms): 2,016 s on 16 vCPUs (AMD EPYC).", "r²SCAN relaxation of the perfect cell in VASP, with core levels (216 atoms): 794 s on 16 vCPUs (Intel Xeon).", "r²SCAN single point in VASP, and its Bader charges in critic2, 2 runs (216 atoms): 1,079 to 1,267 s each on 16 vCPUs (Intel Xeon).", "r²SCAN single points without a core hole and with each, in VASP, from a semilocal warm-up, 3 runs (216 atoms): 1,336 to 1,937 s each on 16 vCPUs (AMD EPYC, Intel Xeon).", "HSE06 single point without a core hole, in VASP, from a semilocal warm-up, 2 runs (216 atoms): 2,916 to 3,442 s each on 16 vCPUs (AMD EPYC, Intel Xeon).", "HSE06 single point with a core hole, in VASP, from a semilocal warm-up, 4 runs (216 atoms): 3,587 to 4,248 s each on 16 vCPUs (AMD EPYC, Intel Xeon).", "PBEsol single points without a core hole and with each, in VASP, from a semilocal warm-up, 3 runs (216 atoms): 1,178 to 1,930 s each on 16 vCPUs (AMD EPYC, Intel Xeon).", "PBEsol single point without a core hole, in VASP, from a semilocal warm-up (216 atoms): 475 s on 16 vCPUs (AMD EPYC)."]}